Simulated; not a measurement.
{"formula": "MgTi2In4", "space_group": "I4/mmm", "property": "a calculation that gave no result", "of": {"calculation": "magnetocrystalline anisotropy", "settings": {"functional": "r2SCAN", "self-consistent": false}}, "method": {"name": "magnetocrystalline anisotropy, for the crystal as relaxed in r²SCAN", "program": "dft"}, "notes": ["The remaining notes are on the crystal's structure and ground state.", "r²SCAN can give a metal moments that are too large, or that the real one lacks, and can choose the wrong order."], "structure": {"cell": {"a": 7.12, "c": 6.114}, "sites": [["Mg", "2a", 0, 0, 0], ["Ti", "4c", 0, 0.5, 0], ["In", "8f", 0.25, 0.25, 0.25]], "relaxed_in": "r²SCAN", "starting_structure": "a calculated one from the Alexandria database"}, "ground_state": {"method": "r²SCAN", "program": "dft", "energy_above_hull_meV_per_atom": 83, "magnetic_order": "antiferromagnetic"}, "notes_on_the_results": {"notes": ["The anisotropy is not settled, since the spins' response to spin–orbit coupling could not be solved."]}, "run_times": {"this_calculation": ["r²SCAN single point with force-theorem magnetic anisotropy, stopped by an error (14 atoms, 128 k-points, spin-polarised): 58 s on 16 vCPUs (Intel Xeon)."]}}